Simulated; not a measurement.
{"stack_from_the_bottom_up": "Cu(111) | about 10 Å of melt-quenched TaN | Cu(111)", "subject": "The electrical resistance and the adhesion of a thin melt-quenched film between two conductors, as at the floor of a via in a chip's wiring.", "series": ["Conductors on both sides of about 10 Å of melt-quenched TaN (what changes is the conductor)", "Cu(111) | about 10 Å of melt-quenched TaN | another conductor (what changes is that conductor, and with it the match of the lattices)", "Films of melt-quenched TaN between two crystals of Cu(111) (what changes is the film's thickness)", "Liners between two crystals of Cu(111) (what changes is the liner, which is one sheet, a film of about 1 nm, or a few such films)"], "method": {"structure": "Plane-wave PAW r²SCAN in our DFT code, at 0 K, with a smooth cutoff centred on 510 eV and no spin–orbit coupling. The slab has 204 atoms and 78 Å², with vacuum beyond it and a dipole correction. Its crystals share one plane lattice, at which each bulk was relaxed along the normal. Each lead's outer planes keep that bulk's spacing, and the upper ones move as one block. The rest was relaxed with 10 k-points in the plane and 0.2 eV of Gaussian smearing, without spin.", "search": "The film's atoms were placed at random and heated to 5250 K between frozen leads, at a chosen density, on the learned potential PET-MAD-XS. It was cooled at once or within up to 7 ps (with every mass set to 40 u), and then briefly warmed to 700 K with the leads and its thickness free. Of 45 such quenches, PET-MAD picked the lowest that kept both leads whole and were nowhere much ordered, or else the least ordered. r²SCAN relaxed 3, which can order one further, and its lowest is given. So they're small samples of a very fast quench, chosen against order, and neither the film's lowest form nor a deposited film.", "resistance": "Landauer transmission at zero bias between two semi-infinite perfect crystals, from plane-wave PAW DFT in our DFT code, in r²SCAN, PBEsol and LAK (the meta-GGA of Lebeda, Aschebrock and Kümmel), all on one structure. The junction's potential comes from a slab of 344 atoms, with about 15 Å or more of each crystal, k-points that span 38 Å or more, a Gaussian smearing of 0.1 eV and no search for lower electronic states. Each crystal's potential comes from a bulk run of its own. The plane waves fade out smoothly around 510 eV in r²SCAN, 480 eV in PBEsol and 570 eV in LAK. The conductance per area, G, is averaged over the electrons' energies at 300 K, with the atoms at rest, and is summed over 74 inequivalent k-points in r²SCAN, on a fixed mesh of 12×12. With G₁ and G₂ the perfect crystals' ballistic conductances, the specific resistance is 1/G − (1/G₁ + 1/G₂)/2, a formula that takes the arriving electrons' directions to be randomised. 1 fΩ m² is 10⁻¹⁵ Ω m².", "adhesion": "The stack is parted at the weakest rigid cut that was found, which may run through the film, along one of its faces or just inside a lead. The rigid work of separation leaves each half's atoms as they were. The potentials ranked 89 partings, and r²SCAN their best 3. The relaxed work is the same cut's, and is lowered by any energy that the quenched film frees by rearranging, so that cut or another may relax to much less. The whole film is also parted rigidly from each lead, which strips off any of its light atoms that have bonded to that lead, and can leave one with no neighbour. Each half keeps the stack's plane lattice, and for the relaxed work was shaken and relaxed by r²SCAN, with no search for reconstructions. The energies are single points with 22 k-points and 0.15 eV of smearing, extrapolated to none, each with a search for lower electronic states, which tries other magnetic orders in r²SCAN only. PBEsol and RPBE use r²SCAN's structures, scaled evenly to their own mean volume of the two leads."}, "checks_and_errors": {"resistance": "This method missed its lab check. On sharp joins of 27 pairs of elemental metals, the main method differed from the resistances measured in cold, mostly sputtered multilayers by a factor of 1.8 on average, with 16 too high, and several off by over threefold. A magnet counted by a quarter of the sum of its two spins' resistances. Without the 4 pairs that mix most in those samples the mean factor was 1.6. Where two pairs' measurements differ by over 75%, it ordered them rightly 83% of the time. Through a layer of h-BN it was many orders of magnitude under the one measurement, whose transferred sheet may not have been in clean contact. We found no usable measurement for a conducting liner, a residue or a compound's join. As a second code, SIESTA with TBtrans repeated 88 of our smaller junctions in PBEsol, on the same structures and by the same formula. Of those, 53 had a liner or residue, and 81 were drawn at random. It gave no result on 2 more. It hadn't finished 2 more. Our DFT code's whole resistance differed from SIESTA's by a median 1.9%, and by at most 17%.", "adhesion": "Works of adhesion missed our lab check, on 12 similar pairs, nearly all with Cu. Clean cells at 0 K differed from the measurements, most of which were made hot, by 99% of their size on average (10 too high).", "our_tests_of_these_stacks": "In 12 stacks without a quenched film, longer leads with refined k-points moved the resistance by under 4%, but by 9% through graphene, and in eight denser k-points moved the work by under 1%. The other samples show how much the arrangement matters. No wider repeat or slower quench was tried.", "limits": "Each sample is one small periodic patch, whose atoms are at rest. Semilocal functionals can make an oxide or a nitride conduct too well."}, "layers_in_r²SCAN": {"lower Cu": {"crystal": "fcc", "surface_cells": 14, "principal_strains_in_the_plane_percent": [0.0, 0.0], "strain_along_the_normal_percent": 0.0}, "TaN": {"atoms": {"Ta": 32, "N": 32}, "atoms_per_nm2": 82.6, "range_of_their_heights_A": 8.55}, "upper Cu": {"crystal": "fcc", "surface_cells": 14, "principal_strains_in_the_plane_percent": [0.0, 0.0], "strain_along_the_normal_percent": 0.0, "least_angle_between_its_closest_rows_and_those_of_the_crystal_below_deg": 0, "orientation": "the lower lead's"}}, "resistance": {"by_method": {"r²SCAN": {"specific_resistance_fOhm_m2": 3.24, "conductance_per_fOhm_m2": 0.2418, "perfect_crystal's_ballistic_conductance_per_fOhm_m2": 1.12, "percent_of_channels_reflected": 78.3, "change_in_the_resistance_on_every_other_k_point_percent": 0.3}, "PBEsol": {"specific_resistance_fOhm_m2": 3.06, "conductance_per_fOhm_m2": 0.2524, "perfect_crystal's_ballistic_conductance_per_fOhm_m2": 1.11, "percent_of_channels_reflected": 77.3, "change_in_the_resistance_on_every_other_k_point_percent": 0.4}, "LAK": {"specific_resistance_fOhm_m2": 3.36, "conductance_per_fOhm_m2": 0.2349, "perfect_crystal's_ballistic_conductance_per_fOhm_m2": 1.12, "percent_of_channels_reflected": 78.9, "change_in_the_resistance_on_every_other_k_point_percent": 0.2}}, "range_across_methods_as_percent_of_their_mean": 9.2, "what_it_adds_to_a_via_of_10_by_10_nm_in_r²SCAN_ohm": 32.4}, "adhesion": {"the weakest cut": {"rigid_work_of_separation_J_m2": {"r²SCAN": 2.69, "PBEsol": 2.88, "RPBE": 2.06}, "relaxed_work_of_separation_J_m2": {"r²SCAN": 2.09, "PBEsol": 2.34, "RPBE": 1.49}, "where": "The cut parts the whole film cleanly from the upper lead.", "work_functions_of_the_relaxed_faces_in_r²SCAN_eV": {"lower half": 3.95, "upper half": 4.85}}, "lower Cu | TaN": {"rigid_work_of_parting_the_whole_film_from_that_lead_J_m2": {"r²SCAN": 3.73, "PBEsol": 3.92, "RPBE": 3.04}}, "TaN | upper Cu": {"rigid_work_of_parting_the_whole_film_from_that_lead_J_m2": {"r²SCAN": 2.69, "PBEsol": 2.88, "RPBE": 2.06}}}, "other_samples": [{"r²SCAN_energy_over_the_given_form_J_m2": 0.14, "r²SCAN_specific_resistance_fOhm_m2": 3.93, "r²SCAN_rigid_work_of_separation_J_m2": 1.84, "r²SCAN_relaxed_work_of_separation_J_m2": 1.4, "notes": ["The film is disordered, apart from any layering.", "The cut parts the whole film cleanly from the lower lead.", "As the halves relaxed, none of the film's 64 atoms moved by over 0.5 Å, and the furthest went 0.3 Å."]}, {"r²SCAN_energy_over_the_given_form_J_m2": 0.221, "r²SCAN_specific_resistance_fOhm_m2": 3.37, "r²SCAN_rigid_work_of_separation_J_m2": 2.69, "r²SCAN_relaxed_work_of_separation_J_m2": 1.76, "notes": ["The film is disordered, apart from any layering.", "The cut parts the whole film cleanly from the upper lead.", "As the halves relaxed, 16 of the film's 64 atoms moved by over 0.5 Å, and the furthest went 1.2 Å."]}], "bonds_and_charges_in_r²SCAN": {"TaN": {"its_atoms": {"N": {"atoms": 32, "mean_bader_charge_e": -1.66}, "Ta": {"atoms": 32, "mean_bader_charge_e": 1.79}}, "their_neighbours": {"N-N": {"shortest_A": 2.46}, "N-Cu": {"shortest_A": 2.05, "within_2.44_A": {"for_each_atom": 0.2, "mean_A": 2.13}}, "N-Ta": {"shortest_A": 1.95, "within_2.59_A": {"for_each_atom": 4.5, "mean_A": 2.15}}, "Ta-N": {"shortest_A": 1.95, "within_2.59_A": {"for_each_atom": 4.5, "mean_A": 2.15}}, "Ta-Cu": {"shortest_A": 2.46, "within_3.32_A": {"for_each_atom": 1.9, "mean_A": 2.88}}, "Ta-Ta": {"shortest_A": 2.66, "within_3.48_A": {"for_each_atom": 7.0, "mean_A": 3.09}}}, "the_leads'_atoms_that_it_touches_beyond_that_range": {"Cu": {"atoms": 28, "mean_bader_charge_e": -0.14}}}, "the leads' deeper relaxed planes": {"lower Cu": {"Cu": {"atoms": 28, "mean_bader_charge_e": 0.0}}, "upper Cu": {"Cu": {"atoms": 28, "mean_bader_charge_e": 0.0}}}, "net_bader_charge_e_per_nm2": {"lower Cu": -3.5, "TaN": 5.0, "upper Cu": -1.5}}, "notes": ["The film is disordered, apart from any layering: in its most ordered slice of 16 heavy atoms, the strongest Bragg peak off the normal has 0.82 of a lattice's amplitude, against 0.69 for random places.", "Of its 32 N atoms, the lower lead bonds to 1 and the upper to 4.", "As the halves relaxed, 1 of the film's 64 atoms moved by over 0.5 Å, and the furthest went 0.7 Å.", "r²SCAN found moments of up to 0.3 μB in the rigid lower half, counting the slab's far faces.", "RPBE found moments of up to 0.3 μB in the rigid lower half, counting the slab's far faces."], "structure": {"about": "The relaxed slab. Its first 28 atoms and its next 28 are perfect crystal, which the lower and the upper lead continue.", "cell_A": [[8.7588, 0.0, 0.0], [2.1897, 8.8496, 0.0], [0.0, 0.0, 42.0]], "atoms_A": [["Cu", 5.839, 5.057, 8.564], ["Cu", 5.839, 7.585, 8.564], ["Cu", 3.65, 1.264, 8.564], ["Cu", 3.65, 3.793, 8.564], ["Cu", 3.65, 6.321, 8.564], ["Cu", 1.46, 0.0, 8.564], ["Cu", 1.46, 2.528, 8.564], ["Cu", 1.46, 5.057, 8.564], ["Cu", 10.219, 7.585, 8.564], ["Cu", 8.029, 1.264, 8.564], ["Cu", 8.029, 3.793, 8.564], ["Cu", 8.029, 6.321, 8.564], ["Cu", 5.839, 0.0, 8.564], ["Cu", 5.839, 2.528, 8.564], ["Cu", 5.109, 6.321, 6.5], ["Cu", 2.92, 0.0, 6.5], ["Cu", 2.92, 2.528, 6.5], ["Cu", 2.92, 5.057, 6.5], ["Cu", 2.92, 7.585, 6.5], ["Cu", 0.73, 1.264, 6.5], ["Cu", 9.489, 3.793, 6.5], ["Cu", 9.489, 6.321, 6.5], ["Cu", 7.299, 0.0, 6.5], ["Cu", 7.299, 2.528, 6.5], ["Cu", 7.299, 5.057, 6.5], ["Cu", 7.299, 7.585, 6.5], ["Cu", 5.109, 1.264, 6.5], ["Cu", 5.109, 3.793, 6.5], ["Cu", 4.3, 8.529, 33.277], ["Cu", 2.11, 2.208, 33.277], ["Cu", 2.11, 4.736, 33.277], ["Cu", 2.11, 7.264, 33.277], ["Cu", 8.68, 0.943, 33.277], ["Cu", 8.68, 3.472, 33.277], ["Cu", 8.68, 6.0, 33.277], ["Cu", 8.68, 8.529, 33.277], ["Cu", 6.49, 2.208, 33.277], ["Cu", 6.49, 4.736, 33.277], ["Cu", 6.49, 7.264, 33.277], ["Cu", 4.3, 0.943, 33.277], ["Cu", 4.3, 3.472, 33.277], ["Cu", 4.3, 6.0, 33.277], ["Cu", 5.03, 7.264, 35.341], ["Cu", 2.84, 0.943, 35.341], ["Cu", 2.84, 3.472, 35.341], ["Cu", 2.84, 6.0, 35.341], ["Cu", 2.84, 8.529, 35.341], ["Cu", 0.651, 2.208, 35.341], ["Cu", 9.41, 4.736, 35.341], ["Cu", 9.41, 7.264, 35.341], ["Cu", 7.22, 0.943, 35.341], ["Cu", 7.22, 3.472, 35.341], ["Cu", 7.22, 6.0, 35.341], ["Cu", 7.22, 8.529, 35.341], ["Cu", 5.03, 2.208, 35.341], ["Cu", 5.03, 4.736, 35.341], ["Cu", 7.91, 1.189, 14.634], ["Cu", 7.964, 3.736, 14.906], ["Cu", 8.124, 6.143, 14.61], ["Cu", 7.997, 8.749, 14.923], ["Cu", 5.842, 2.48, 14.918], ["Cu", 5.775, 5.11, 14.82], ["Cu", 5.855, 7.594, 14.795], ["Cu", 3.68, 1.27, 14.915], ["Cu", 3.669, 3.756, 14.899], ["Cu", 3.644, 6.493, 14.81], ["Cu", 1.399, 0.121, 14.76], ["Cu", 1.4, 2.658, 14.843], ["Cu", 1.637, 5.126, 14.757], ["Cu", 10.111, 7.547, 14.472], ["Cu", 7.261, 2.549, 12.692], ["Cu", 7.254, 5.02, 12.656], ["Cu", 7.313, 7.565, 12.704], ["Cu", 5.107, 1.256, 12.78], ["Cu", 5.095, 3.777, 12.765], ["Cu", 5.119, 6.339, 12.691], ["Cu", 2.921, 0.021, 12.742], ["Cu", 2.899, 2.524, 12.78], ["Cu", 2.975, 5.072, 12.693], ["Cu", 2.939, 7.619, 12.637], ["Cu", 0.713, 1.305, 12.691], ["Cu", 9.46, 3.818, 12.741], ["Cu", 9.502, 6.268, 12.538], ["Cu", 7.255, 0.014, 12.575], ["Cu", 6.543, 3.79, 10.616], ["Cu", 6.571, 6.327, 10.618], ["Cu", 4.379, 0.015, 10.658], ["Cu", 4.362, 2.533, 10.674], ["Cu", 4.394, 5.057, 10.63], ["Cu", 4.397, 7.601, 10.62], ["Cu", 2.189, 1.274, 10.641], ["Cu", 2.182, 3.796, 10.663], ["Cu", 2.217, 6.326, 10.593], ["Cu", 0.008, 0.018, 10.598], ["Cu", 8.751, 2.536, 10.633], ["Cu", 8.74, 5.036, 10.587], ["Cu", 8.75, 7.587, 10.587], ["Cu", 6.548, 1.287, 10.61], ["Cu", 8.793, 3.489, 27.158], ["Cu", 8.753, 5.877, 27.091], ["Cu", 8.601, 8.369, 26.981], ["Cu", 6.526, 2.174, 27.044], ["Cu", 6.53, 4.705, 26.981], ["Cu", 6.298, 7.315, 27.058], ["Cu", 4.267, 0.973, 26.782], ["Cu", 4.337, 3.508, 27.08], ["Cu", 4.277, 6.053, 27.407], ["Cu", 4.198, 8.605, 26.916], ["Cu", 2.108, 2.238, 27.261], ["Cu", 2.224, 4.744, 26.852], ["Cu", 2.119, 7.246, 27.112], ["Cu", 8.688, 0.994, 27.088], ["Cu", 0.645, 2.192, 29.223], ["Cu", 9.441, 4.727, 29.195], ["Cu", 9.395, 7.256, 29.145], ["Cu", 7.22, 0.909, 29.112], ["Cu", 7.23, 3.455, 29.114], ["Cu", 7.213, 6.004, 29.079], ["Cu", 7.227, 8.545, 29.049], ["Cu", 5.04, 2.185, 29.062], ["Cu", 5.07, 4.71, 29.214], ["Cu", 5.034, 7.32, 29.255], ["Cu", 2.886, 0.922, 29.12], ["Cu", 2.864, 3.497, 29.196], ["Cu", 2.786, 6.0, 29.234], ["Cu", 2.853, 8.535, 29.111], ["Cu", 1.402, 0.927, 31.215], ["Cu", 1.381, 3.461, 31.244], ["Cu", 10.115, 6.004, 31.251], ["Cu", 10.144, 8.523, 31.208], ["Cu", 7.938, 2.193, 31.221], ["Cu", 7.938, 4.727, 31.192], ["Cu", 7.939, 7.266, 31.187], ["Cu", 5.766, 0.933, 31.185], ["Cu", 5.763, 3.442, 31.212], ["Cu", 5.774, 5.996, 31.229], ["Cu", 5.79, 8.539, 31.231], ["Cu", 3.585, 2.198, 31.2], ["Cu", 3.579, 4.737, 31.239], ["Cu", 3.559, 7.269, 31.239], ["N", 1.582, 1.371, 23.527], ["Ta", 4.834, 8.292, 17.159], ["N", 8.621, 6.457, 23.1], ["Ta", 3.805, 3.965, 19.778], ["Ta", 1.974, 6.067, 19.403], ["N", 5.501, 8.769, 22.14], ["N", 3.446, 0.93, 18.154], ["Ta", 4.602, 5.33, 25.034], ["N", 5.629, 6.414, 23.274], ["N", 3.018, 7.31, 20.876], ["N", 6.593, 7.5, 20.081], ["Ta", 6.32, 1.628, 21.386], ["Ta", 9.856, 7.764, 21.781], ["Ta", 8.43, 2.033, 17.159], ["Ta", 4.647, 6.878, 19.632], ["N", 7.409, 3.627, 21.044], ["N", 1.998, 1.941, 20.406], ["Ta", 10.649, 7.973, 16.831], ["Ta", 2.608, 2.528, 17.26], ["N", 6.508, 2.543, 23.344], ["Ta", 2.397, 8.816, 24.526], ["Ta", 5.199, 8.393, 24.164], ["N", 4.57, 3.312, 17.872], ["Ta", 3.799, 0.796, 20.229], ["N", 4.062, 1.296, 24.687], ["N", 8.036, 3.766, 18.426], ["N", 6.192, 0.112, 22.66], ["Ta", 2.55, 2.983, 22.221], ["Ta", 7.447, 6.642, 24.876], ["N", 5.733, 1.117, 19.481], ["N", 2.348, 4.73, 21.148], ["N", 4.396, 2.544, 21.26], ["Ta", 7.353, 6.812, 16.912], ["N", 2.253, 4.355, 18.265], ["N", 5.8, 5.95, 17.99], ["N", 8.217, 0.901, 20.915], ["Ta", 3.568, 6.064, 22.439], ["N", 3.311, 7.143, 18.056], ["N", 3.388, 6.879, 24.456], ["N", 5.149, 5.172, 20.75], ["Ta", 2.723, 2.794, 24.867], ["Ta", 8.878, 2.516, 19.988], ["N", 8.917, 6.136, 20.385], ["Ta", 9.038, 4.81, 21.953], ["N", 9.363, 6.661, 17.791], ["Ta", 10.186, 6.068, 24.462], ["Ta", 3.908, 5.274, 17.139], ["N", 1.137, 3.996, 23.792], ["N", 7.318, 0.433, 17.724], ["Ta", 5.414, 1.188, 17.444], ["N", 9.26, 7.897, 25.084], ["Ta", 6.084, 4.378, 22.583], ["Ta", 6.022, 0.856, 24.502], ["N", 6.616, 4.733, 24.851], ["Ta", 9.32, 4.745, 17.014], ["Ta", 1.313, 0.386, 21.715], ["Ta", 7.038, 5.311, 19.738], ["N", 1.211, 0.798, 16.744], ["Ta", 7.043, 7.494, 22.07], ["Ta", 8.493, 7.927, 19.258], ["Ta", 6.366, 3.986, 17.129], ["N", 7.847, 1.536, 25.297], ["N", 3.924, 4.157, 23.505], ["Ta", 8.069, 3.425, 24.574]]}, "run_times": ["r²SCAN relaxation of a bulk crystal, in our DFT code (1 atoms): 4 s on 8 vCPUs (AMD EPYC).", "r²SCAN relaxation of the bulk crystals on their common plane lattice, in our DFT code (1 atoms): 8 s on 8 vCPUs (AMD EPYC).", "melting and quenching of the film with the learned potentials PET-MAD-XS and PET-MAD (204 atoms): 2,154 s on 16 vCPUs (AMD EPYC).", "r²SCAN relaxation of the stack, in our DFT code, 3 runs (204 atoms): 88 to 104 s each on one H200.", "r²SCAN single point, in our DFT code, 24 runs (42 to 204 atoms): 26 to 320 s each on one H200.", "search for the weakest rigid cut with the learned potentials PET-MAD-XS and PET-MAD, 3 runs (204 atoms): 135 to 247 s each on 16 vCPUs (AMD EPYC, Intel Xeon).", "r²SCAN relaxation of one of the parted halves, in our DFT code, 6 runs (70 to 134 atoms): 10 to 55 s each on one H200.", "PBEsol relaxation of a bulk crystal, in our DFT code (1 atoms): 6 s on 8 vCPUs (AMD EPYC).", "PBEsol single point, in our DFT code, 7 runs (70 to 204 atoms): 19 to 81 s each on one H200.", "RPBE relaxation of a bulk crystal, in our DFT code (1 atoms): 6 s on 8 vCPUs (AMD EPYC).", "RPBE single point, in our DFT code, 7 runs (70 to 204 atoms): 22 to 96 s each on one H200.", "r²SCAN transmission in our DFT code, 3 runs (344 atoms): 178 to 192 s each on one H200.", "PBEsol transmission in our DFT code (344 atoms): 174 s on one H200.", "LAK transmission in our DFT code (344 atoms): 204 s on one H200.", "r²SCAN single point, in our DFT code (162 atoms): 139 s on one H100."]}